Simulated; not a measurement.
{"material": "amorphous SiO₂/largely crystalline HfO₂ with an oxide layer of 50% Ga and 50% Ta", "family": "dipole layers between amorphous silica and largely crystalline hafnia", "design": {"dopant": "Ta", "codopant": "Ga", "share": 50}, "added_cations_1e14_per_cm2": {"Ga": 3.63, "Ta": 3.63}, "method": "Learned potentials made this structure. NEP89 quenched the two films, and PET-MAD relaxed them, and then, with every mass set to 25 u, melted the middle of the stack at 5000 K, held it at 3200 K for 4.5 ps, cooled it to 1400 K in 9 ps and then to 100 K, and relaxed it. r²SCAN at 500 eV (PAW, Γ point, dipole correction) then relaxed it for up to 12 steps, towards 0.12 eV/Å. Atoms tagged 0 stayed where the potentials put them, and those tagged 2 moved as one body. The undoped stacks' and crystalline oxides' values were calculated beforehand in the DFT code, with the same PAW files. A threshold shift is the vacuum step of a blank, which is the same stack with a layer of HfO₂, less this stack's.", "check_against_measurements": "This method missed its check: for six elements, differences between mean shifts were 0.32 V off, where 0.25 was allowed and predicting no change gives 0.44. That supports a large change's direction, and not its size. The other quantities are unchecked. No measured shift was compared for Ga.", "limits": "There is no silicon channel, gate metal or fixed charge, and the layer was put at the interface by hand. The potentials have no explicit long-range electrostatics. PET-MAD's energies favour large dipoles more than r²SCAN's do, so it probably exaggerates differences between layers. The slab's free faces can set its gap. The melt's height is fixed by an assumed volume for each oxide, which the added thickness mostly repeats.", "note": "This is one small glass. Its step scatters from glass to glass by 0.6 to 1.2 V, depending on the layer, so only the mean of many is a prediction. A state's shares are as the DFT code divides it among the atoms, and another division would give other shares.", "zero_of_the_shifts": "The blank only adds HfO₂ to HfO₂, which should shift nothing, yet its vacuum step lies 0.26 ± 0.05 V from that of the stack with no layer, for an unknown cause. So the zero of these shifts is unsure by about that much, and those from the blank were mostly more negative than the measured ones.", "threshold_shift_of_all_cells_V": {"mean": 0.022, "standard_error": 0.058, "cells": 127, "mean_from_the_stack_with_no_layer": 0.29}, "left_out_of_the_mean_because": "the gap was under 0.2 eV", "r2SCAN": {"vacuum_step_hafnia_less_silica_eV": -4.422, "slab_gap_eV": 0.05, "highest_filled_state_shares": {"O": 0.93, "Si": 0.07, "Hf": 0.0, "Ga": 0.0, "Ta": 0.0}, "lowest_empty_state_shares": {"O": 0.38, "Si": 0.0, "Hf": 0.6, "Ga": 0.0, "Ta": 0.01}, "threshold_shift_V": 2.878, "largest_force_left_eV_per_angstrom": 0.07, "dopants": {"Ga": {"effective_coordination_number": 3.96, "oxygen_bond_angstrom": 1.859, "share_of_its_oxygens_on_Si": 0.33, "share_of_its_oxygens_on_Hf": 0.53}, "Ta": {"effective_coordination_number": 4.63, "oxygen_bond_angstrom": 1.917, "share_of_its_oxygens_on_Si": 0.24, "share_of_its_oxygens_on_Hf": 0.53}}, "Si_O_Si_bridges": 43, "oxygens_on_one_Si": 10, "O_O_bonds": 0}, "structure_from_the_learned_potentials": {"cell_angstrom": [10.5, 10.5, 29.0], "elements": "O Si Si Si O O O Si O O O O O O O Si O O Si Si O O Si O O Si O O Si O Si O Si O Si O O O Si O O O O O Si Si O O O Si O O O O Si O O Si O O O O O Si O Si O Si Si Si O O O O O Hf O Hf O O Hf Hf Hf Hf Hf O O O Hf O O O O Hf O Hf O O O O O O O O O O O O O Hf O Hf Hf O Hf Hf O O O O Hf Hf O O O Hf O O Hf O Hf Hf Hf O O O Hf O O O O Hf O O Ga O Ta O Ta O O O O O Ta O O Ta O O O O Ga Ga O Ga O O", "tags": "111010100110101011000100100011101000011111101111011010101000010100111010111121111111212121222221221212221222122122211111211122211122221122122121111111111111111111111111", "positions_angstrom": [[9.615, 8.779, 12.697], [7.029, 9.406, 10.341], [5.902, 6.966, 12.078], [6.634, 8.382, 7.364], [5.581, 1.716, 13.001], [3.826, 2.789, 8.679], [6.323, 0.288, 10.82], [9.465, 2.589, 8.131], [0.504, 2.255, 7.668], [6.403, 8.278, 11.303], [2.677, 4.885, 17.821], [0.215, 10.23, 7.625], [3.19, 5.681, 14.981], [9.564, 5.928, 5.944], [4.502, 9.969, 12.627], [0.152, 10.073, 5.99], [0.656, 3.536, 11.029], [7.798, 4.59, 11.153], [8.408, 1.641, 5.695], [4.251, 2.934, 7.139], [5.741, 6.997, 7.365], [4.738, 7.442, 13.108], [5.97, 5.375, 7.286], [7.142, 5.053, 6.223], [2.283, 7.837, 8.398], [5.689, 0.572, 5.957], [8.088, 7.968, 6.82], [10.138, 7.206, 8.254], [0.056, 2.073, 10.699], [5.489, 5.872, 10.966], [6.389, 4.653, 10.334], [8.391, 1.663, 7.329], [4.083, 2.888, 10.252], [6.766, 9.087, 8.806], [2.854, 0.858, 6.002], [1.548, 0.157, 5.33], [4.211, 0.313, 5.287], [1.108, 1.09, 9.88], [1.025, 7.31, 9.163], [9.069, 6.786, 11.202], [5.614, 3.271, 10.603], [8.287, 0.584, 13.83], [3.149, 4.06, 10.844], [4.683, 4.481, 6.84], [10.466, 9.103, 13.984], [4.882, 8.921, 13.8], [8.635, 9.391, 10.471], [9.294, 2.291, 9.704], [3.076, 2.492, 6.077], [8.409, 5.698, 12.2], [1.305, 5.816, 9.855], [6.43, 4.784, 8.722], [1.726, 5.504, 12.457], [9.149, 4.119, 7.735], [9.623, 8.308, 11.146], [2.651, 0.53, 7.612], [7.119, 6.354, 12.957], [9.586, 7.378, 6.721], [9.504, 0.503, 5.296], [8.792, 3.213, 5.296], [6.974, 1.133, 5.106], [3.912, 1.447, 10.984], [6.045, 9.573, 6.451], [5.104, 0.709, 11.793], [5.433, 1.809, 6.993], [8.686, 4.574, 6.241], [10.042, 1.497, 12.098], [9.729, 1.288, 13.671], [1.702, 4.752, 10.966], [1.196, 0.878, 8.246], [9.439, 5.247, 13.359], [10.424, 8.464, 5.824], [8.297, 2.609, 20.201], [3.193, 1.959, 18.568], [1.673, 2.542, 16.568], [8.464, 6.225, 18.155], [10.17, 1.223, 22.079], [3.122, 3.753, 19.729], [5.018, 8.102, 20.166], [8.305, 5.098, 19.767], [4.967, 1.344, 17.874], [10.139, 3.83, 19.753], [10.15, 9.145, 19.781], [6.894, 9.092, 19.827], [6.67, 5.002, 23.467], [1.484, 5.062, 20.059], [4.922, 8.954, 23.832], [4.98, 2.632, 20.197], [4.922, 7.586, 22.361], [4.648, 7.372, 16.658], [3.166, 3.752, 21.882], [6.67, 6.47, 22.073], [10.174, 3.752, 21.885], [10.17, 5.001, 23.47], [3.168, 1.223, 22.076], [8.314, 1.149, 18.436], [4.917, 3.705, 23.832], [1.423, 8.951, 23.833], [9.519, 8.846, 15.351], [10.169, 6.471, 22.077], [0.802, 4.911, 15.322], [1.422, 3.704, 23.844], [1.419, 0.894, 23.894], [8.42, 0.897, 23.893], [10.078, 7.757, 18.147], [8.416, 6.149, 23.891], [6.677, 3.75, 21.884], [4.921, 0.895, 23.886], [6.497, 5.265, 17.948], [4.921, 2.336, 22.361], [6.678, 8.999, 21.878], [1.233, 1.279, 18.156], [1.42, 7.586, 22.359], [1.419, 6.147, 23.891], [8.421, 7.588, 22.359], [1.351, 6.384, 18.544], [9.805, 2.578, 14.619], [6.296, 9.092, 14.534], [1.488, 10.326, 19.713], [4.748, 5.134, 19.741], [10.17, 10.248, 23.465], [3.045, 9.091, 19.814], [5.057, 0.954, 15.893], [6.498, 3.531, 14.89], [3.172, 6.472, 22.077], [6.672, 10.251, 23.463], [10.172, 9.0, 21.877], [8.541, 7.823, 20.251], [6.563, 3.893, 19.766], [1.176, 8.012, 14.008], [1.419, 2.338, 22.368], [8.422, 2.34, 22.366], [3.169, 10.247, 23.463], [8.425, 3.706, 23.843], [1.317, 2.557, 20.117], [8.531, 10.355, 20.014], [3.169, 5.0, 23.468], [6.674, 1.222, 22.074], [6.272, 0.33, 19.039], [4.922, 6.148, 23.894], [8.424, 8.954, 23.835], [5.111, 6.741, 18.48], [3.169, 8.999, 21.876], [1.334, 7.819, 20.198], [6.794, 4.033, 16.585], [10.05, 10.376, 18.04], [3.238, 8.634, 16.628], [3.348, 3.073, 14.37], [5.051, 2.364, 14.652], [3.131, 7.515, 18.581], [3.652, 9.088, 14.883], [8.428, 4.962, 16.341], [6.775, 2.687, 17.971], [7.729, 0.304, 16.774], [1.638, 6.168, 14.167], [0.385, 0.157, 14.119], [3.99, 9.868, 18.077], [2.749, 3.936, 16.072], [9.987, 2.4, 18.276], [0.558, 8.269, 10.449], [1.63, 7.508, 16.556], [6.913, 7.738, 18.303], [7.696, 10.036, 15.152], [9.514, 4.311, 14.934], [10.255, 5.202, 18.2], [0.178, 9.01, 16.795], [4.526, 3.362, 16.646], [1.74, 10.065, 16.884]]}, "structure_after_r2SCAN": {"cell_angstrom": [10.5, 10.5, 29.0], "elements": "O Si Si Si O O O Si O O O O O O O Si O O Si Si O O Si O O Si O O Si O Si O Si O Si O O O Si O O O O O Si Si O O O Si O O O O Si O O Si O O O O O Si O Si O Si Si Si O O O O O Hf O Hf O O Hf Hf Hf Hf Hf O O O Hf O O O O Hf O Hf O O O O O O O O O O O O O Hf O Hf Hf O Hf Hf O O O O Hf Hf O O O Hf O O Hf O Hf Hf Hf O O O Hf O O O O Hf O O Ga O Ta O Ta O O O O O Ta O O Ta O O O O Ga Ga O Ga O O", "tags": "111010100110101011000100100011101000011111101111011010101000010100111010111121111111212121222221221212221222122122211111211122211122221122122121111111111111111111111111", "positions_angstrom": [[9.682, 8.692, 12.62], [7.111, 9.351, 10.32], [6.007, 6.906, 12.067], [6.634, 8.382, 7.364], [5.628, 1.627, 12.974], [3.826, 2.789, 8.679], [6.43, 0.234, 10.839], [9.465, 2.589, 8.131], [0.504, 2.255, 7.668], [6.511, 8.221, 11.308], [2.792, 4.813, 17.759], [0.215, 10.23, 7.625], [3.186, 5.599, 14.881], [9.564, 5.928, 5.944], [4.568, 9.891, 12.583], [0.152, 10.073, 5.99], [0.681, 3.527, 11.012], [7.854, 4.52, 11.148], [8.408, 1.641, 5.695], [4.251, 2.934, 7.139], [5.741, 6.997, 7.365], [4.831, 7.354, 13.098], [5.97, 5.375, 7.286], [7.142, 5.053, 6.223], [2.339, 7.825, 8.284], [5.689, 0.572, 5.957], [8.088, 7.968, 6.82], [10.138, 7.206, 8.254], [0.073, 2.069, 10.673], [5.56, 5.791, 11.005], [6.441, 4.593, 10.318], [8.391, 1.663, 7.329], [4.133, 2.84, 10.233], [6.766, 9.087, 8.806], [2.854, 0.858, 6.002], [1.548, 0.157, 5.33], [4.211, 0.313, 5.287], [1.119, 1.082, 9.882], [1.117, 7.292, 9.042], [9.14, 6.716, 11.127], [5.669, 3.207, 10.592], [8.334, 0.501, 13.79], [3.193, 3.992, 10.852], [4.683, 4.481, 6.84], [10.512, 9.036, 13.9], [4.958, 8.843, 13.741], [8.718, 9.32, 10.408], [9.296, 2.29, 9.708], [3.076, 2.492, 6.077], [8.5, 5.65, 12.141], [1.364, 5.758, 9.741], [6.43, 4.784, 8.722], [1.783, 5.492, 12.347], [9.149, 4.119, 7.735], [9.72, 8.231, 11.047], [2.651, 0.53, 7.612], [7.241, 6.31, 12.948], [9.586, 7.378, 6.721], [9.504, 0.503, 5.296], [8.792, 3.213, 5.296], [6.974, 1.133, 5.106], [3.978, 1.383, 10.951], [6.045, 9.573, 6.451], [5.165, 0.631, 11.738], [5.433, 1.809, 6.993], [8.686, 4.574, 6.241], [10.075, 1.493, 12.084], [9.767, 1.219, 13.628], [1.752, 4.714, 10.848], [1.196, 0.878, 8.246], [9.571, 5.229, 13.311], [10.424, 8.464, 5.824], [8.376, 2.512, 20.138], [3.262, 1.844, 18.509], [1.732, 2.486, 16.527], [8.544, 6.131, 18.054], [10.25, 1.126, 21.992], [3.201, 3.662, 19.62], [5.101, 8.004, 20.091], [8.379, 4.994, 19.671], [5.042, 1.25, 17.804], [10.212, 3.739, 19.663], [10.231, 9.06, 19.689], [6.967, 8.995, 19.736], [6.75, 4.905, 23.38], [1.569, 4.956, 19.978], [5.001, 8.857, 23.745], [5.066, 2.524, 20.109], [5.001, 7.489, 22.274], [4.717, 7.252, 16.587], [3.245, 3.655, 21.794], [6.75, 6.373, 21.986], [10.253, 3.654, 21.797], [10.249, 4.904, 23.383], [3.248, 1.125, 21.989], [8.386, 1.049, 18.356], [4.997, 3.608, 23.745], [1.502, 8.854, 23.746], [9.562, 8.77, 15.278], [10.249, 6.373, 21.99], [0.868, 4.791, 15.264], [1.502, 3.607, 23.757], [1.499, 0.796, 23.807], [8.5, 0.8, 23.806], [10.137, 7.678, 18.06], [8.496, 6.052, 23.804], [6.757, 3.652, 21.797], [5.001, 0.798, 23.799], [6.577, 5.169, 17.884], [5.0, 2.239, 22.273], [6.757, 8.902, 21.791], [1.308, 1.198, 18.049], [1.499, 7.488, 22.272], [1.498, 6.05, 23.804], [8.5, 7.491, 22.272], [1.439, 6.291, 18.456], [9.818, 2.484, 14.624], [6.35, 9.011, 14.512], [1.555, 10.224, 19.638], [4.836, 5.028, 19.678], [10.25, 10.151, 23.377], [3.118, 9.007, 19.728], [5.132, 0.864, 15.846], [6.591, 3.441, 14.834], [3.251, 6.374, 21.99], [6.752, 10.154, 23.376], [10.252, 8.903, 21.79], [8.619, 7.726, 20.176], [6.642, 3.795, 19.676], [1.22, 7.945, 14.003], [1.499, 2.241, 22.281], [8.502, 2.243, 22.279], [3.249, 10.15, 23.376], [8.505, 3.608, 23.756], [1.389, 2.457, 20.043], [8.608, 10.249, 19.932], [3.249, 4.903, 23.381], [6.753, 1.125, 21.986], [6.345, 0.237, 18.984], [5.001, 6.05, 23.807], [8.503, 8.857, 23.747], [5.186, 6.638, 18.396], [3.249, 8.902, 21.789], [1.403, 7.719, 20.12], [6.882, 3.961, 16.508], [10.121, 10.292, 17.954], [3.314, 8.53, 16.557], [3.411, 2.977, 14.34], [5.135, 2.282, 14.612], [3.216, 7.418, 18.533], [3.723, 9.014, 14.835], [8.512, 4.903, 16.276], [6.865, 2.601, 17.893], [7.784, 0.182, 16.729], [1.621, 6.082, 14.051], [0.427, 0.088, 14.069], [4.071, 9.77, 17.998], [2.806, 3.88, 15.963], [10.054, 2.309, 18.208], [0.671, 8.188, 10.416], [1.702, 7.409, 16.524], [6.989, 7.632, 18.227], [7.767, 9.931, 15.093], [9.587, 4.232, 14.851], [10.336, 5.121, 18.139], [0.242, 8.922, 16.698], [4.582, 3.279, 16.602], [1.806, 9.962, 16.831]]}, "run_times": ["melt and quench of 2 cells with the learned potential PET-MAD, 64 runs (168 atoms): 1,980 to 5,431 s each on 4 vCPUs (AMD EPYC, Intel Xeon).", "r²SCAN relaxation, 128 runs (168 atoms): 87 to 1,129 s each on 16 vCPUs (AMD EPYC, Intel Xeon).", "HSE06 single point, 4 runs (168 atoms): 411 to 964 s each on 16 vCPUs (AMD EPYC, Intel Xeon)."]}